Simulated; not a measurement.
{"formula": "C8H9NS", "space_group": "P2_1/c", "property": "spin–orbit splittings at the band edges", "method": {"name": "r²SCAN with spin–orbit coupling", "program": "dft", "known_error": "In our tests on 11 semiconductors with no atom heavier than tellurium, r²SCAN's split-off energies were typically 5% under the measured ones (in Carrier and Wei, arXiv:cond-mat/0403409), while its gaps are usually too narrow, and its spin splittings have had only one test against measurement (Sakano et al., arXiv:1205.3005)."}, "notes": ["The bands, and so the gap, were made self-consistent with spin–orbit coupling, with no atom moved.", "The crystal has an inversion, which with time reversal keeps every level twofold, so no band's spins are split.", "Coordinates of k are in the reciprocal axes of the conventional cell.", "The remaining notes are on the crystal's structure and ground state.", "In a crystal of molecules, the gap in r²SCAN+rVV10 was typically 35 to 45% narrower than by G₀W₀ in our tests."], "values": {"r²SCAN_gap_without_the_coupling_eV": 3.2, "r²SCAN_gap_with_the_coupling_eV": 3.2, "valence_top_at": "Γ", "conduction_bottom_at": "near k = (0.04, 0.25, 0.29)", "valence_spin_splitting_meV": 0, "valence_spin_splitting_coefficient_α_eV_Å": 0, "conduction_spin_splitting_meV": 0, "conduction_spin_splitting_coefficient_α_eV_Å": 0}, "structure": {"cell": {"a": 7.054, "b": 10.783, "c": 9.635, "beta": 95.25}, "sites": [["C", "4e", 0.036, 0.0314, 0.186], ["C", "4e", 0.0747, 0.6937, 0.1145], ["C", "4e", 0.1104, 0.1458, 0.3972], ["C", "4e", 0.1455, 0.5828, 0.3285], ["C", "4e", 0.1675, 0.061, 0.2985], ["C", "4e", 0.202, 0.6636, 0.2278], ["C", "4e", 0.2452, 0.1944, 0.5122], ["C", "4e", 0.3578, -0.0018, 0.3141], ["H", "4e", 0.0774, 0.5346, 0.6095], ["H", "4e", 0.1168, 0.7563, 0.0346], ["H", "4e", 0.1151, 0.0931, 0.6536], ["H", "4e", 0.2455, 0.5569, 0.4159], ["H", "4e", 0.2978, 0.1867, 0.7258], ["H", "4e", 0.3444, 0.7022, 0.2374], ["H", "4e", 0.3482, 0.5906, 0.8687], ["H", "4e", 0.4078, 0.5211, 0.7124], ["H", "4e", 0.4651, 0.054, 0.3738], ["N", "4e", 0.2175, 0.1563, 0.6388], ["S", "4e", 0.4125, 0.203, 0.9775]], "relaxed_in": "r²SCAN+rVV10", "starting_structure": "a measured one from the Crystallography Open Database"}, "ground_state": {"method": "r²SCAN+rVV10", "program": "dft", "energy_above_hull_meV_per_atom": 137, "magnetic_order": "none"}, "notes_on_the_results": {"notes": ["Without the coupling, neither edge is a threefold level that lies clear of the other bands, so no split-off energy is given."]}, "run_times": {"this_property": ["r²SCAN single point, 2 runs (76 atoms): 15 s (16 k-points) and 15 s (60 k-points) on 16 vCPUs.", "r²SCAN single point with band energies, 2 runs (76 atoms, 16 k-points): 13 s (bands at 23 k-points) and 26 s (bands at 51 k-points) on 16 vCPUs (AMD EPYC).", "r²SCAN+SOC single point with band energies (76 atoms, 16 k-points, with a search for the band edges over many further k-points): 23 s on 16 vCPUs (AMD EPYC).", "Together these used 25 vCPU-minutes."]}}